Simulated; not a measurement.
{"formula": "La3Ga", "space_group": "Pm-3m", "property": "surface energy and work function", "of": {"face": "(1 1 1)", "termination": "La3Ga, with La3Ga at 2.85 Å beneath it as cut"}, "method": {"name": "r²SCAN on a slab", "program": "dft", "known_error": "In our r²SCAN tests, work functions were 0.2 eV too low on average and up to 0.7 (37 faces of 16 crystals), and five elements' mean surface energies within 21% of measurement; compounds' are untested."}, "notes": ["The surface stress is rough: in our test on one face of a metal, it went from 0.8 to 1.9 N/m with the mesh and the thickness.", "The cut breaks 14.2 La–Ga (3.49 Å) and 14.2 La–La (3.49 Å) bonds per nm², for the two new faces together.", "The slab is bare and stoichiometric. A learned potential (PET-OMat) chose its cut and starting positions, from which r²SCAN relaxed it. A reconstruction may have been missed, and no other thickness was tried.", "The remaining notes are on the crystal's structure and ground state.", "A real form can lie above another if it is made at high pressure or temperature. DFT can also misrank two forms, as r²SCAN puts rutile above anatase, and hcp Co above bcc."], "structure": {"cell": {"a": 4.933}, "sites": [["La", "3c", 0, 0.5, 0.5], ["Ga", "1a", 0, 0, 0]], "relaxed_in": "r²SCAN", "starting_structure": "a calculated one from the Materials Project", "slab": {"atoms": 20, "thickness_A": 14.2, "surface_cell": {"a": 6.98, "b": 6.98, "gamma": 60.0}}}, "values": {"surface_energy_J_per_m2": 0.76, "work_function_eV": 2.99, "tensile_surface_stress_averaged_over_directions_N_per_m": 0.6, "outer_atoms_move_out_from_slab_middle_A": {"La": 0.01, "Ga": -0.29}}, "ground_state": {"method": "r²SCAN", "program": "dft", "energy_above_hull_meV_per_atom": 72, "magnetic_order": "none"}, "notes_on_the_results": {"notes": ["The remaining notes are on the crystal's structure and ground state.", "The crystal lies 72 meV per atom above another structure of this formula, one from our own calculations in space group P2_1/c."]}, "run_times": {"this_property": ["The learned potential PET-OMat, first guess at the structure, which DFT may not use (4 atoms): 10 s on 4 vCPUs (AMD EPYC).", "The learned potential PET-OMat, screening and relaxations of candidate slabs, 3 runs (at most 112 atoms): from 26 s (1 face) to 2.6 min (9 faces) on 16 vCPUs, summing to 3.5 min.", "r²SCAN relaxation in a fixed cell, 4 runs (cell with vacuum): from 13 s (12 atoms, 64 k-points, 4 steps) to 1.8 min (16 atoms, 48 k-points, 8 steps) on 16 vCPUs (AMD EPYC), summing to 3.6 min.", "r²SCAN single point, 3 runs (cell with vacuum): from 18 s (20 atoms, 64 k-points) to 75 s (16 atoms, 88 k-points) on 16 vCPUs (AMD EPYC), summing to 2.7 min.", "r²SCAN single point, 5 runs: from 16 s (4 atoms, 1,694 k-points) to 41 s (12 atoms, 121 k-points, cell with vacuum) on 4 vCPUs (AMD EPYC), summing to 2.6 min.", "Together these used 2.8 vCPU-hours.", "These runs were for 4 cuts of its faces together."]}}